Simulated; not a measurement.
{"material": "amorphous Hf₅₁La₄₉ oxide", "nominal_atomic_percent": {"Hf": 18.51, "La": 17.79, "O": 63.7}, "how_its_cells_were_made": "The learned potential PET-MAD-S 1.6 cooled 6 melts of about 101 atoms (starting temperature 4400 to 4500 K) at 97 to 99 K/ps, with its pressure corrected to DFT's, to 45% of their starting temperature, and then to 300 K in a few ps. VASP, in r²SCAN+rVV10 without spin, then relaxed each glass's atoms and volume at 0 K. Springs kept the hot anions from pairing. So fast a quench leaves more disorder than a real glass has, and the composition may really crystallise or unmix.", "cell": "Number 5 of 6. One cell's values scatter about the glass's.", "atoms_in_the_cell": {"Hf": 19, "La": 18, "O": 65}, "structure": {"method": "A learned potential's quench, last relaxed in r²SCAN+rVV10 by our DFT code.", "cubic_cell_side_angstrom": 11.379, "positions_angstrom": {"Hf": [[1.67, 1.53, 3.42], [5.54, 2.66, 3.24], [10.95, 10.25, 3.09], [6.45, 7.41, 8.1], [2.84, 5.46, 3.63], [7.1, 2.54, 0.29], [10.82, 0.39, 8.8], [11.34, 6.23, 9.4], [5.23, 4.43, 8.92], [11.28, 8.62, 0.08], [11.0, 5.37, 5.73], [5.98, 2.1, 6.25], [2.11, 9.59, 9.13], [11.17, 6.24, 2.59], [7.14, 11.07, 8.27], [4.49, 1.17, 9.41], [5.73, 7.9, 2.44], [2.74, 3.3, 5.94], [4.95, 11.09, 3.02]], "La": [[2.86, 6.51, 11.1], [5.18, 9.22, 10.72], [7.77, 6.46, 11.31], [1.42, 10.77, 6.01], [2.39, 8.77, 2.8], [8.53, 4.62, 3.44], [8.75, 3.72, 8.04], [5.65, 5.5, 5.4], [10.54, 3.38, 0.47], [1.51, 0.26, 0.17], [3.06, 3.41, 0.94], [9.71, 8.7, 8.08], [1.38, 3.19, 9.04], [2.6, 6.91, 7.27], [8.09, 8.34, 4.83], [5.0, 9.88, 6.02], [9.28, 0.65, 5.61], [8.25, 10.64, 0.39]], "O": [[3.52, 8.08, 9.47], [11.27, 0.66, 4.19], [11.36, 8.28, 2.14], [5.81, 7.74, 6.07], [7.69, 1.46, 7.27], [2.24, 1.45, 5.48], [1.83, 5.62, 8.99], [0.66, 9.27, 4.43], [0.13, 10.12, 9.99], [1.05, 6.2, 4.44], [3.37, 5.33, 5.62], [5.84, 2.64, 9.96], [6.88, 5.59, 9.2], [0.49, 6.69, 11.29], [4.47, 9.61, 1.72], [3.76, 2.97, 7.91], [6.8, 3.65, 1.9], [1.47, 11.0, 2.41], [4.05, 7.17, 3.55], [3.68, 1.47, 2.78], [6.25, 0.09, 10.16], [4.42, 4.35, 2.87], [5.24, 0.62, 7.55], [8.91, 10.89, 9.28], [4.61, 3.1, 5.15], [0.83, 8.08, 8.63], [5.77, 0.74, 4.66], [9.43, 4.17, 5.79], [4.77, 6.08, 7.81], [11.33, 1.61, 10.34], [6.39, 3.87, 7.17], [10.75, 6.43, 7.35], [8.26, 3.91, 10.92], [7.23, 8.21, 9.82], [8.7, 1.49, 0.67], [9.87, 6.51, 4.26], [10.35, 1.96, 7.7], [5.16, 7.12, 0.67], [7.26, 8.69, 1.28], [8.14, 7.28, 7.09], [4.17, 4.69, 10.55], [3.55, 10.83, 10.01], [7.87, 10.19, 6.58], [2.85, 9.32, 7.18], [9.48, 6.01, 1.46], [2.07, 3.53, 3.94], [9.16, 10.26, 3.94], [9.88, 7.69, 10.17], [6.12, 9.5, 3.79], [1.47, 0.16, 8.36], [10.74, 4.24, 2.82], [1.89, 9.04, 0.12], [10.55, 4.43, 9.44], [1.06, 4.18, 6.66], [5.84, 9.45, 8.21], [10.41, 10.33, 1.05], [10.61, 10.65, 7.0], [1.32, 4.13, 11.16], [1.1, 2.14, 1.61], [1.89, 6.04, 1.99], [3.01, 1.93, 10.53], [6.92, 6.61, 3.54], [6.04, 1.1, 1.81], [3.46, 10.38, 4.26], [7.06, 3.03, 4.58]]}}, "density": {"method": "The volume that VASP's r²SCAN+rVV10 gave after the learned potential's quench.", "known_error": "It was 4% from the measured density (root mean square) in 45 oxide glasses and dense films.", "g_per_cm3": 7.81}, "thermal_conductivity": {"method": "Calculated by the harmonic theory of Allen and Feldman, in r²SCAN+rVV10 without spin, by our plane-wave PAW DFT code. That relaxed the cell's atoms again at its volume, to 0.003 eV/Å, and found its force constants by perturbation theory, at 500 eV and Γ. They were interpolated to 4×4×4 wavevectors, with the long-ranged forces of the Born charges. A mode's diffusivity sums its couplings to the others by the heat flux, and we gave that sum's delta function a Gaussian's standard deviation of 0.94 meV, which is four spacings of the lower half of the modes. The modes have Bose–Einstein statistics, and the structure is frozen at every temperature. Anharmonicity, the long free paths of sound waves, any electrons' heat and a film's interfaces are left out.", "known_error": "It usually reads low, and it failed its check on films. For about 55 bulk oxide glasses at room temperature, it gave a median 0.8 of the measured value, and 0.65 to 1.1 for eight in ten. About a quarter of those were measured as diffusivities, which we multiplied by our own heat capacities. For 19 oxide and nitride films the median was 0.8 too, but that range was 0.5 to 1.6, and it predicted the changes between one laboratory's films no better than assuming none. In–Zn and In–Ga–Zn oxides read 0.45 to 0.75, and no oxide of Hf or Zr could be checked. Other temperatures are nearly unchecked, and the cold values can be much lower still, as Si₃N₄'s was at 100 K.", "at_300_k_w_per_m_k": 0.766, "along_x_y_and_z_at_300_k_w_per_m_k": [0.772, 0.766, 0.76], "by_temperature_w_per_m_k": {"100 K": 0.414, "150 K": 0.554, "200 K": 0.653, "250 K": 0.72, "300 K": 0.766, "400 K": 0.821, "500 K": 0.85, "600 K": 0.867}}, "dielectric_response": {"method": "Perturbation theory in r²SCAN+rVV10 by our DFT code, on a shifted 2×2×2 mesh, with the ions' part from the harmonic modes at Γ. One soft mode can dominate that part in a cell.", "known_error": "These weren't themselves checked against measurements. In 356 oxide cells both constants were a median 2% above those of a method in VASP, whose static constant erred by about 25% against measured oxides. That one was 1.6 to 1.8 times too high for five of nine films with much La or Zr, and only 0.4 to 0.6 of the four highest measured constants, those of Nb₂O₅, SrTa₂O₆, LaLuO₃ and a bismuth borate.", "electronic_dielectric_constant": 4.32, "static_dielectric_constant": 22.7, "mean_born_charges_e": {"Hf": 4.81, "La": 4.19, "O": -2.57}}, "run_times": ["r²SCAN+rVV10 relaxation, perturbation theory with a field and Allen–Feldman sums in our DFT code (102 atoms): 906 s on 16 vCPUs (AMD EPYC)."]}